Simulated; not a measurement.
{"formula": "W2Co3Si", "space_group": "P6_3/mmc", "property": "Bader charges", "method": {"name": "r²SCAN, with Bader's analysis of the density", "program": "our DFT code", "known_error": "In our tests on over 100 crystals, our DFT code's and VASP's mean charges of an element differed by 0.01 e in the median, and by about 0.3 e at most, in perchlorates, where our DFT code's match a calculation with all the electrons."}, "notes": ["A Bader charge is not an oxidation state: in a salt it's usually smaller, and in an alloy it also counts how the atoms share the space.", "Our own script averages the atoms' charges, and gives any maximum of the density on a bond between two like atoms of a non-metal or metalloid to those atoms.", "Electrons between the atoms, as in an electride, count as an atom's unless the density has a maximum there.", "The values leave out spin–orbit coupling.", "The remaining notes are on the crystal's structure and ground state.", "r²SCAN puts the magnetic metals Cr, Fe and Co too low in energy beside many of their compounds, so one that has been made can seem unstable, most of all where that element is among its competing phases."], "caution": "The crystal's structure or ground state is in some doubt; see the notes after the results.", "values": {"mean_charges_e": {"W": 0.6, "Co": -0.45, "Si": 0.15}, "mean_basin_volumes_Å3": {"W": 14.2, "Co": 10.6, "Si": 10.7}}, "structure": {"cell": {"a": 4.714, "c": 7.373}, "sites": [["W", "4f", "1/3", "2/3", 0.0641], ["Co", "6h", 0.8294, 0.6588, 0.25], ["Si", "2a", 0, 0, 0]], "relaxed_in": "r²SCAN", "starting_structure": "a calculated one, made by putting other elements into a structure from the Materials Project or the Crystallography Open Database and relaxing it with the learned potential PET-OMat"}, "ground_state": {"method": "r²SCAN", "program": "our DFT code", "energy_above_hull_meV_per_atom": 24, "magnetic_order": "ferromagnetic", "kind_of_order_is_decided_in_this_method": false}, "notes_on_the_results": {"notes": ["The remaining notes are on the crystal's structure and ground state.", "Another structure of this formula, one from our own calculations in space group Cmcm, lies 14 meV per atom below the crystal.", "The magnetic order is undecided, since the lowest states are too close to rank with confidence. DFT often gives a metal weak moments that the real one lacks, so this one's may not be real."]}, "run_times": {"this_property": ["Our DFT code, r²SCAN single point with Bader charges (12 atoms, 756 k-points, spin-polarised): 44 s on 16 vCPUs (AMD EPYC)."]}}